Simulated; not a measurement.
{"formula": "SrScO(AsO4)", "space_group": "C2/c", "property": "orbital make-up of the electronic states", "method": {"name": "r²SCAN, with Löwdin's projections of the states", "program": "our DFT code", "known_error": "In our tests on 61 crystals, our DFT code and VASP agreed within 0.05 eV on a centre and 1 point on a share nine times in ten, but another choice of orbitals often changes a share by 10 to 60% of itself, and typically moves a centre by 0.1 eV, or by 0.3 for an early metal's d and 0.7 for a metal's p."}, "notes": ["Our DFT code projects the states on free atoms' orbitals, made orthogonal by Löwdin's method, and our own script averages over energy, so counts and shares are approximate.", "A shell's centre is the mean energy of the middle 80% of its filled states, over all its element's atoms, and its marks are the means around their 10% and 90% points. Its count includes its share of the bonds, so a formally empty shell has one too.", "What a shell has below the lowest energy that is counted, as in the 2s bands of N, O and F, is left out, so its count can be short.", "Energies are from the valence-band top, and states are counted down to −12 eV, or −17 for As 4s. A shell may have gaps between its marks, so its centre is a mean and needn't be a level. Weight in a distant band can pull a mark far out, and the centre too.", "The shares of the highest filled and the lowest empty state are means over any states that are degenerate with them. Those within 0.3 eV can differ, since a flatter band nearby can outweigh that state.", "The empty d shell of Sr is projected on for the shares, and not for the counts.", "The d shells of Sr and Sc are wide enough to take in part of the neighbours' states, so their weight in the filled states can be too high.", "The remaining notes are on the crystal's structure and ground state.", "The gap in r²SCAN is typically 20 to 30% too narrow, by our tests."], "caution": "Some of these results are doubtful; see the notes after them.", "values": {"filled_shells": {"Sc 3d": {"electrons_per_atom": 1.2, "centre_eV": -2.39, "lower_mark_eV": -5.3, "upper_mark_eV": -0.6}, "As 4s": {"electrons_per_atom": 0.5, "centre_eV": -8.95, "lower_mark_eV": -9.1, "upper_mark_eV": -8.8}, "As 4p": {"electrons_per_atom": 1.2, "centre_eV": -5.44, "lower_mark_eV": -5.8, "upper_mark_eV": -4.3}, "O 2p": {"electrons_per_atom": 5.0, "centre_eV": -2.71, "lower_mark_eV": -5.8, "upper_mark_eV": -0.7}}, "shares_within_0.3_eV_of_the_valence_band_top_percent": {"O 2p": 93, "Sr 4d": 2, "Sc 3d": 1, "the rest": 3}, "shares_within_0.3_eV_of_the_conduction_band_bottom_percent": {"Sc 3d": 19, "As 4s": 19, "O 2p": 16, "Sr 4d": 2, "the rest": 44}, "shares_of_the_highest_filled_state_percent": {"O 2p": 94, "Sr 4d": 2, "the rest": 4}, "shares_of_the_lowest_empty_state_percent": {"As 4s": 18, "Sc 3d": 17, "O 2p": 13, "Sr 4d": 2, "the rest": 49}}, "structure": {"cell": {"a": 6.966, "b": 9.352, "c": 7.308, "beta": 112.55}, "sites": [["Sr", "4e", 0, 0.3272, 0.25], ["Sc", "4a", 0, 0, 0], ["As", "4e", 0, 0.6804, 0.25], ["O", "4e", 0, 0.0761, 0.25], ["O", "8f", 0.1046, 0.2159, 0.6214], ["O", "8f", 0.1743, 0.4285, 0.9176]], "relaxed_in": "r²SCAN", "starting_structure": "a calculated one from the Alexandria database"}, "ground_state": {"method": "r²SCAN", "program": "our DFT code", "energy_above_hull_meV_per_atom": 30, "magnetic_order": "none"}, "notes_on_the_results": {"notes": ["The rest of the states lies in shells that aren't named, such as most elements' outer s, or in no orbital, as between the atoms. At the conduction-band bottom it is so large that the named shells are a poor description. Most metals' empty p shells aren't projected on, so their neighbours' counts and shares take in part of that weight."]}, "run_times": {"this_property": ["Our DFT code, r²SCAN single point with density of states, 2 runs (16 atoms, 100 k-points, 1,089-point k-mesh for the density of states): 34 s each on 16 vCPUs (AMD EPYC).", "Of these, the runs added for the analysis of the shells (methods run: r²SCAN) used 9.1 vCPU-minutes.", "Of these, the runs added for the analysis of the band edges (methods run: r²SCAN) used 9.1 vCPU-minutes.", "A calculation may also rest on runs that weren't added for it."]}}